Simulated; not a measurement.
{"what": "The least recoil energy that knocks Hf off a surface, as in sputtering and in the ion step of plasma atomic layer etching", "surface": "fluorinated monoclinic HfO₂(001), with 7.6 bridging F per nm²", "kick": "It's given to the Hf atom, along the outward normal.", "series": "Other records change the material, its ending, the modifier, its coverage, the kicked atoms or the angle.", "method": "Born–Oppenheimer molecular dynamics in plane-wave PAW DFT, with r²SCAN in VASP, a cutoff of 400 eV and no dipole correction. It has Γ alone, Gaussian smearing of 0.08 eV, whose free energy it follows, and the PAW files F, Hf_pv and O.", "search": "The kicked atoms are given one common velocity, and the rest start still, at 0 K. Velocity Verlet moves them on VASP's forces, with no thermostat and a time step that keeps each move under about 0.1 Å. As bonds stretch, the electrons are solved again from spin-polarised starts, and a lower state is taken. A trial near the threshold then goes back to about where that state became the lower. The energy that it still gains is added to the outward motion of the kicked atoms and their ligands. A trial ends once the leading atom has turned back, or has come clear, with whatever it carries, by 2.5 Å more than the covalent radii's sum and at least 4 Å, or by 0.8 Å less once it's over the whole slab and pulled by under 0.2 eV/Å. One that does neither in 1.6 ps or 700 steps, or that nears the slab's next image, counts as not leaving. One that is clear counts as leaving if it has energy to spare. That is its kinetic energy along the normal, less the binding that remains and the numerical drift of the total energy, of which a hot molecule, or one with atoms that weren't kicked, is charged only its rise's share. The binding comes from the slab and the fragment calculated apart, each neutral and as it stands. Kicks are tried until one that takes it off and one that doesn't lie within 6%. That assumes that a stronger kick never does less, which can fail where the atom runs into others or can take them with it. Where that seemed likely, a weaker kick was tried too.", "limits": "This is one site and one direction, and counts only the first flight. What leaves is taken to be neutral, and the electrons stay in their lowest state that was found. Their total spin is free to change, which a real flight may be too quick for, and would then cost more. There are no vibrations, which would spread the threshold, and no spin–orbit coupling, which would lower it for a heavy open-shell atom. It isn't the ion energy at which sputtering begins, since an ion passes on only part of its energy, and that has to be turned outwards.", "check_against_measurements": "Three thresholds in r²SCAN were checked against electron-beam damage. A threshold's largest part is the energy to free an atom, which was checked by 24 elements' cohesive energies, without zero-point or spin–orbit terms. In r²SCAN those are a mean of 0.36 eV (6%) off, and the differences between elements 0.51 eV (25%), of which 94% have the right sign. The three thresholds meet the marks that were set beforehand, and those differences miss theirs, of 20%. Neither check has a surface of this sort, so it's unchecked.", "slab": "Hf₃₂F₁₆O₅₆, over 106 Å². The slab was cut from the bulk crystal, with 4 trilayers, of which the lowest is held. Water was split on it, at places that were sought with the learned potential PET-MAD and ranked in r²SCAN+rVV10, and each OH was then replaced by F. Its back has the same ending, which is held too. A form in which half of the F have changed places with O is lower by about 0.01 eV for each F. A search found a rearranged form of the unmodified surface that r²SCAN+rVV10 puts 0.20 eV a cell lower, which wasn't used. Its lattice is r²SCAN+rVV10's, from our DFT code. Its free atoms were relaxed in r²SCAN in VASP, to a largest force of 0.04 eV/Å.", "threshold_in_r²SCAN": {"eV": 16.9, "between_eV": [16.45, 17.35], "found": "as the middle of those two kicks, to within 2.7%", "the_Hf_leaves_just_above_it_as": "HfF₂O"}, "the_kicked_atoms": {"about": "In r²SCAN, before the kick. Bonds are judged by distance, up to 1.25 times the covalent radii's sum, but none is counted between a compound's cations, and only one for an H on a non-metal. Bader's charges scatter by about 0.1 e between like atoms.", "kicked_mass_Da": 178.5, "depth_of_the_Hf_under_the_highest_atom_Å": 1.13, "bonds_to_the_rest_Å": {"Hf–O": [1.92, 2.03, 2.1, 2.15], "Hf–F": [2.08, 2.12]}, "in_the_way": "Going straight, a kicked Hf would pass 1.75 Å from F 102. They're 2.09 Å apart at rest, and their covalent radii sum to 2.32. That atom is carried off too.", "Bader_charges_e": {"the_kicked_Hf": 2.63, "mean_of_the_atoms_that_hold_it": {"F": -0.74, "O": -1.28}}, "the_slab's_gap_on_these_k_points_eV": 4.82}, "frozen_removal_energy": {"about": "The energy to take the kicked atoms far away with every atom frozen, theirs and the slab's, as single points on the r²SCAN structure. The slab and the free atoms are each neutral, and each the lowest that a few starting spins led to. The other methods start from r²SCAN's electronic states, and only rVV10 has long-range dispersion. Nothing relaxes, so it's more than a desorption energy.", "eV": {"r²SCAN": 25.41, "r²SCAN+rVV10": 25.73, "PBEsol": 25.34, "RPBE": 22.88, "HSE06": 25.63}, "the_methods": "agree that it costs energy", "spread_eV": 2.85, "spread_%_of_r²SCAN's": 11.2, "moments_in_r²SCAN_μB": {"free Hf": 2, "the slab that is left": 4.0}}, "trials_in_r²SCAN": [{"kick_eV": 13.98, "outcome": "the Hf turned back", "after_fs": 384, "steps_calculated": 161, "highest_rise_Å": 2.9, "drift_of_the_total_energy_%_of_the_kick": 6.2}, {"kick_eV": 16.45, "outcome": "the Hf turned back", "after_fs": 689, "steps_calculated": 268, "highest_rise_Å": 6.01, "drift_of_the_total_energy_%_of_the_kick": 7.4}, {"kick_eV": 17.35, "outcome": "HfF₂O leaves", "after_fs": 399, "steps_calculated": 171, "highest_rise_Å": 6.36, "binding_that_remains_eV": 0.15, "spare_eV": 0.76, "drift_of_the_total_energy_%_of_the_kick": 3.4}, {"kick_eV": 21.52, "outcome": "HfF₂O leaves", "after_fs": 156, "steps_calculated": 77, "highest_rise_Å": 4.71, "kinetic_energy_along_the_normal_eV": 7.39, "binding_that_remains_eV": 0.1, "spare_eV": 7.04, "drift_of_the_total_energy_%_of_the_kick": 1.7}, {"kick_eV": 35.87, "outcome": "HfF₂O leaves", "after_fs": 94, "steps_calculated": 57, "highest_rise_Å": 4.54, "kinetic_energy_along_the_normal_eV": 20.03, "binding_that_remains_eV": 0.22, "spare_eV": 19.55, "drift_of_the_total_energy_%_of_the_kick": 0.8}], "the_slowest_flight_that_left": {"about": "In r²SCAN, after the kick of 17.35 eV. The rise, the kinetic energy and the pull are along the normal, for the centre of mass of the kicked atoms with any ligands that hung on them, less any that have broken away. Their moment is that within the PAW spheres, which hold only part of it.", "columns": ["fs", "rise_Å", "kinetic_energy_eV", "the_cell's_potential_energy_eV", "pull_back_eV_per_Å", "moment_μB"], "rows": [[13.72, 0.58, 14.71, 2.18, 6.4, 0.0], [25.44, 1.02, 12.1, 3.91, 5.28, 0.0], [41.09, 1.55, 9.49, 5.84, 4.48, 0.0], [58.63, 2.08, 7.22, 7.76, 4.98, 0.0], [76.63, 2.53, 4.49, 9.8, 6.52, 0.0], [103.55, 3.03, 2.3, 10.63, 5.04, 0.0], [138.08, 3.51, 1.65, 10.77, 2.36, 0.0], [181.38, 4.01, 1.57, 10.83, -1.24, 0.0], [225.27, 4.52, 0.9, 11.8, 0.6, 0.0], [278.78, 5.01, 0.78, 11.98, 0.19, 0.0], [330.17, 5.52, 1.41, 13.34, -3.34, 0.0], [371.67, 6.03, 1.46, 13.08, -0.7, 0.0]], "hardest_pull_eV_per_Å": 6.6, "at_a_rise_of_Å": 2.46, "as_HfF₂O_comes_clear": {"angle_from_the_normal_deg": 35, "kinetic_energy_of_its_sideways_motion_eV": 0.58, "kinetic_energy_of_its_rotation_and_vibration_eV": 1.0, "kinetic_energy_of_the_slab_eV": 2.05, "largest_move_of_an_atom_of_the_slab_Å": 1.3}}, "least_energy_of_a_particle_that_could_give_the_kick": {"about": "By the kinematics of one elastic head-on collision, from the r²SCAN threshold. They hold only for one direct hit from behind the atom, as by an electron that has crossed a thin foil, and aren't thresholds for a plasma's ions.", "an_ion_eV": {"He": 197.0, "Ne": 46.3, "Ar": 28.3, "Kr": 19.4, "Xe": 17.3}, "an_electron_keV": 780.0}, "tests_of_the_method": {"The frozen removal energy in r²SCAN on a shifted 2×2 mesh": {"eV": 25.47, "difference_eV": 0.07, "difference_%": 0.3}}, "structure": {"about": "In Å, with atoms counted from 0.", "cell": [[10.179, 0.0, 0.0], [0.0, 10.368, 0.0], [0.0, 0.0, 24.4]], "symbols": ["F", "F", "F", "F", "O", "O", "O", "O", "F", "F", "F", "F", "Hf", "Hf", "Hf", "Hf", "Hf", "Hf", "Hf", "Hf", "O", "O", "O", "O", "O", "O", "O", "O", "O", "O", "O", "O", "O", "O", "O", "O", "Hf", "Hf", "Hf", "Hf", "Hf", "Hf", "Hf", "Hf", "O", "O", "O", "O", "O", "O", "O", "O", "O", "O", "O", "O", "O", "O", "O", "O", "Hf", "Hf", "Hf", "Hf", "Hf", "Hf", "Hf", "Hf", "O", "O", "O", "O", "O", "O", "O", "O", "O", "O", "O", "O", "O", "O", "O", "O", "Hf", "Hf", "Hf", "Hf", "Hf", "Hf", "Hf", "Hf", "F", "F", "F", "F", "O", "O", "O", "O", "F", "F", "F", "F"], "positions": [[4.031, 1.17, 2.0], [4.032, 6.354, 2.0], [9.121, 1.17, 2.0], [9.121, 6.354, 2.0], [4.256, 8.927, 2.235], [9.346, 8.927, 2.235], [4.256, 3.742, 2.235], [9.346, 3.743, 2.235], [6.488, 6.151, 2.609], [6.487, 0.966, 2.609], [1.398, 0.966, 2.609], [1.398, 6.151, 2.609], [8.123, 10.096, 3.149], [8.124, 4.912, 3.149], [3.034, 10.096, 3.149], [3.034, 4.912, 3.149], [0.0, 7.572, 3.374], [0.001, 2.387, 3.374], [5.09, 7.572, 3.374], [5.09, 2.387, 3.374], [6.765, 3.53, 3.748], [1.676, 8.714, 3.748], [1.676, 3.53, 3.748], [6.765, 8.714, 3.748], [8.695, 6.424, 4.466], [3.606, 1.24, 4.466], [8.695, 1.24, 4.466], [3.606, 6.424, 4.466], [9.116, 9.081, 4.772], [4.026, 9.08, 4.772], [9.116, 3.896, 4.772], [4.026, 3.896, 4.772], [5.937, 6.788, 5.261], [5.937, 1.603, 5.261], [0.847, 6.788, 5.261], [0.847, 1.603, 5.261], [2.455, 2.775, 5.661], [2.455, 7.959, 5.66], [7.545, 2.775, 5.66], [7.545, 7.959, 5.66], [9.798, 5.414, 6.113], [9.798, 0.23, 6.113], [4.709, 5.414, 6.113], [4.709, 0.23, 6.113], [1.268, 4.217, 6.449], [6.357, 4.217, 6.449], [1.268, 9.401, 6.449], [6.357, 9.401, 6.449], [8.232, 6.509, 7.042], [8.232, 1.325, 7.043], [3.143, 6.509, 7.043], [3.143, 1.325, 7.043], [3.614, 3.846, 7.347], [3.614, 9.03, 7.347], [8.704, 3.846, 7.347], [8.704, 9.03, 7.347], [0.397, 0.952, 7.949], [5.487, 0.952, 7.949], [5.487, 6.136, 7.949], [0.397, 6.136, 7.949], [2.049, 4.94, 8.28], [2.049, 10.124, 8.28], [7.139, 4.939, 8.28], [7.139, 10.124, 8.28], [9.386, 7.585, 8.732], [9.386, 2.401, 8.732], [4.297, 7.585, 8.732], [4.297, 2.401, 8.732], [0.824, 8.743, 9.12], [0.824, 3.559, 9.12], [5.914, 8.743, 9.12], [5.913, 3.559, 9.12], [2.722, 6.458, 9.623], [7.812, 6.458, 9.623], [2.722, 1.273, 9.623], [7.812, 1.274, 9.623], [3.157, 9.112, 9.92], [8.246, 3.928, 9.92], [3.157, 3.928, 9.92], [8.246, 9.112, 9.92], [5.063, 1.662, 10.661], [10.152, 1.663, 10.661], [10.153, 6.847, 10.661], [5.063, 6.847, 10.661], [6.748, 7.967, 11.01], [6.748, 2.783, 11.01], [1.659, 7.967, 11.01], [1.658, 2.783, 11.01], [3.708, 0.272, 11.246], [3.708, 5.456, 11.246], [8.798, 0.272, 11.246], [8.797, 5.456, 11.246], [0.27, 4.223, 11.743], [5.36, 9.408, 11.744], [0.27, 9.407, 11.743], [5.36, 4.223, 11.743], [2.487, 6.626, 12.159], [7.577, 6.626, 12.158], [2.487, 1.442, 12.158], [7.577, 1.441, 12.158], [7.804, 9.194, 12.373], [7.804, 4.01, 12.373], [2.715, 9.194, 12.372], [2.714, 4.01, 12.373]], "held_atoms": [0, 1, 2, 3, 4, 5, 6, 7, 8, 9, 10, 11, 12, 13, 14, 15, 16, 17, 18, 19, 20, 21, 22, 23, 24, 25, 26, 27], "kicked_atoms": [88], "direction_of_the_kick": [0, 0, 1], "moves_of_over_0.2_Å_by_the_end_of_the_trial_at_17.35_eV": {"Hf 62": [-0.13, -0.21, 0.22], "O 71": [-0.19, 0.02, 0.22], "O 75": [0.1, -0.23, -0.12], "O 76": [0.0, -0.22, 0.01], "O 80": [0.1, 0.36, 0.86], "Hf 84": [0.04, -0.29, -0.13], "Hf 85": [-0.2, 0.01, 1.28], "Hf 86": [0.02, -0.11, -0.2], "Hf 87": [-0.05, -0.09, -0.28], "Hf 88": [1.12, 1.1, 6.36], "F 92": [0.2, 0.04, -0.16], "F 93": [0.97, 1.43, 6.17], "F 95": [-0.01, 0.39, 0.48], "O 98": [2.05, 1.63, 6.1], "O 99": [0.34, 0.04, 0.25], "F 100": [-0.39, 0.04, -0.27], "F 101": [0.43, 0.11, 0.47], "F 102": [2.31, 2.36, 3.33], "F 103": [0.08, -0.28, -0.14]}}, "run_times": ["r²SCAN relaxation in VASP (104 atoms): 489 s on 32 vCPUs (AMD EPYC).", "single point in VASP (r²SCAN), 7 runs (100 to 104 atoms): 113 to 1,040 s each on 32 vCPUs (AMD EPYC, Intel Xeon).", "single points of a free atom or molecule in VASP, in several spin states (r²SCAN), 4 runs (1 to 4 atoms): 130 to 712 s each on 16 vCPUs (AMD EPYC, Intel Xeon).", "a leg of a r²SCAN trajectory in VASP, 12 runs (104 atoms): 607 to 4,555 s each on 32 vCPUs (AMD EPYC, Intel Xeon).", "single points in VASP (r²SCAN, r²SCAN+rVV10, PBEsol, RPBE), 2 runs (103 to 104 atoms): 178 to 1,083 s each on 32 vCPUs (AMD EPYC).", "single points of a free atom or molecule in VASP, in several spin states (r²SCAN, r²SCAN+rVV10, PBEsol, RPBE) (1 atoms): 642 s on 16 vCPUs (AMD EPYC).", "r²SCAN single point in VASP, with Bader's charges by critic2 (104 atoms): 116 s on 32 vCPUs (AMD EPYC).", "single points in VASP (r²SCAN, HSE06), 2 runs (103 to 104 atoms): 668 to 2,478 s each on 32 vCPUs (AMD EPYC, Intel Xeon).", "single points of a free atom or molecule in VASP, in several spin states (r²SCAN, HSE06) (1 atoms): 798 s on 16 vCPUs (Intel Xeon)."]}